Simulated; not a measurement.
{"formula": "Sr4Al6O12(SO4)", "space_group": "I-43m", "property": "elastic stiffness", "method": {"name": "r²SCAN, from the stresses under strains of about 1% with the atoms relaxed, at 0 K", "program": "dft", "known_error": "In our tests of r²SCAN on semiconductors and insulators without moments, the bulk modulus was typically 6% from the measured one (167 crystals), and the shear modulus 4%, mostly too high (57)."}, "notes": ["The constants are the independent ones, in Voigt's notation.", "The first three moduli are a polycrystal's, as Hill's means of Reuss's and Voigt's bounds, and they give the sound speeds and the Debye temperature. The hydrostatic bulk modulus is a single crystal's, in the limit of zero pressure. The minimum conductivity is Cahill's estimate of what vibrations alone would carry in the same solid fully disordered, at high temperature, and isn't the crystal's.", "An elastically stable crystal can still have unstable vibrations.", "The remaining notes are on the crystal's structure and ground state.", "A real form can lie above another if it is made at high pressure or temperature. DFT can also misrank two forms, as r²SCAN puts rutile above anatase, and hcp Co above bcc.", "The gap in r²SCAN is typically 20 to 30% too narrow, by our tests."], "caution": "The crystal's structure or ground state is in some doubt; see the notes after the results.", "values": {"bulk_modulus_GPa": 87.4, "shear_modulus_GPa": 32.8, "young_modulus_GPa": 87.4, "poisson_ratio": 0.33, "elastically_stable": true, "elastic_constants_GPa": {"C11": 117, "C12": 72.8, "C44": 43.0}, "density_g_per_cm3": 3.27, "hydrostatic_bulk_modulus_GPa": 87.4, "bulk_modulus_bounds_GPa": [87.4, 87.4], "shear_modulus_bounds_GPa": [31.0, 34.6], "universal_anisotropy_index": 0.58, "bulk_over_shear_modulus": 2.67, "young_moduli_along_x_y_z_GPa": [60.6, 60.6, 60.6], "linear_compressibilities_along_x_y_z_per_TPa": [3.81, 3.81, 3.81], "longitudinal_sound_speed_km_per_s": 6.33, "transverse_sound_speed_km_per_s": 3.16, "mean_sound_speed_km_per_s": 3.55, "debye_temperature_K": 428, "minimum_lattice_thermal_conductivity_W_per_m_K": 1.2}, "structure": {"cell": {"a": 9.331}, "sites": [["Sr", "8c", 0.1966, 0.1966, 0.1966], ["Al", "12d", 0.25, 0.5, 0], ["S", "2a", 0, 0, 0], ["O", "8c", 0.4081, 0.4081, 0.4081], ["O", "24g", 0.153, 0.153, 0.454]], "relaxed_in": "r²SCAN", "starting_structure": "a calculated one from the Open Quantum Materials Database"}, "ground_state": {"method": "r²SCAN", "program": "dft", "energy_above_hull_meV_per_atom": 23, "magnetic_order": "none"}, "notes_on_the_results": {"notes": ["The remaining notes are on the crystal's structure and ground state.", "The crystal lies 23 meV per atom above another structure of this formula, in space group Aem2."]}, "run_times": {"this_property": ["r²SCAN relaxation in a fixed cell for the elastic constants, 3 runs (27 atoms, 4×4×4 k-mesh): from 14 s (4 steps) to 28 s (5 steps) on 16 vCPUs (AMD EPYC), summing to 68 s."]}}